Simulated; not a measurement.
{"formula": "La2NiPd4Sb3", "space_group": "P-4m2", "property": "orbital make-up of the electronic states", "method": {"name": "r²SCAN, with Löwdin's projections of the states", "program": "our DFT code", "known_error": "In our tests on 61 crystals, our DFT code and VASP agreed within 0.05 eV on a centre and 1 point on a share nine times in ten, but another choice of orbitals often changes a share by 10 to 60% of itself, and typically moves a centre by 0.1 eV, or by 0.3 for an early metal's d and 0.7 for a metal's p."}, "notes": ["Our DFT code projects the states on free atoms' orbitals, made orthogonal by Löwdin's method, and our own script averages over energy, so counts and shares are approximate.", "A shell's centre is the mean energy of the middle 80% of its filled states, over all its element's atoms, and its marks are the means around their 10% and 90% points. Its count includes its share of the bonds, so a formally empty shell has one too.", "Energies are from the Fermi level, and states are counted down to −12 eV, or −17 for La 5d, Sb 5s and Sb 5p. A shell may have gaps between its marks, so its centre is a mean and needn't be a level. Weight in a distant band can pull a mark far out, and the centre too.", "Densities of states are of both spins, and are converged to about 5%, except beside narrow peaks and in dips. Those at the Fermi level are averaged over about 0.1 eV, so beside a steep edge they take in its tail.", "The rest of the states lies in shells that aren't named, such as most elements' outer s, or in no orbital, as between the atoms. Most metals' empty p shells aren't projected on, so their neighbours' counts and shares take in part of that weight.", "The d shell of La is wide enough to take in part of the neighbours' states, so its weight in the filled states and at the Fermi level can be too high.", "The f shell of La is empty in the free atom, so its count is mixed in from other states, and its weight in the filled states and at the Fermi level depends much on the projection.", "These states are calculated without spin–orbit coupling, which would split Sb 5p.", "The remaining notes are on the crystal's structure and ground state.", "r²SCAN can give a metal moments that are too large, or that the real one lacks, and can choose the wrong order."], "caution": "The crystal's structure or ground state is in some doubt; see the notes after the results.", "values": {"filled_shells": {"La 5d": {"electrons_per_atom": 2.1, "centre_eV": -2.36, "lower_mark_eV": null, "upper_mark_eV": -0.3}, "La 4f": {"electrons_per_atom": 0.2, "centre_eV": -1.76, "lower_mark_eV": -4.7, "upper_mark_eV": -0.2}, "Ni 3d": {"electrons_per_atom": 8.8, "centre_eV": -1.41, "lower_mark_eV": -3.2, "upper_mark_eV": -0.4}, "Pd 4d": {"electrons_per_atom": 9.3, "centre_eV": -3.4, "lower_mark_eV": -4.9, "upper_mark_eV": -1.6}, "Sb 5s": {"electrons_per_atom": 1.5, "centre_eV": -10.09, "lower_mark_eV": -10.7, "upper_mark_eV": -5.5}, "Sb 5p": {"electrons_per_atom": 3.5, "centre_eV": -3.45, "lower_mark_eV": -5.4, "upper_mark_eV": -0.7}}, "states_at_the_fermi_level_per_eV_per_atom": 0.57, "mean_states_per_eV_per_atom_in_ranges_from_the_fermi_level": {"−1.5 to 0 eV": 0.93, "−0.3 to 0 eV": 0.72, "0 to 0.3 eV": 0.45, "0 to 1.5 eV": 0.43}, "shares_at_the_fermi_level_percent": {"Ni 3d": 28, "La 5d": 21, "Sb 5p": 20, "Pd 4d": 19, "La 4f": 3, "Sb 5s": 1, "the rest": 7}, "states_at_the_fermi_level_per_eV_per_atom_of_its_element": {"La 5d": 0.59, "La 4f": 0.088, "Ni 3d": 1.6, "Pd 4d": 0.28, "Sb 5s": 0.023, "Sb 5p": 0.37}}, "structure": {"cell": {"a": 4.541, "c": 10.468}, "sites": [["La", "2g", 0, 0.5, 0.247], ["Ni", "1a", 0, 0, 0], ["Pd", "1c", 0.5, 0.5, 0.5], ["Pd", "1d", 0, 0, 0.5], ["Pd", "2g", 0, 0.5, 0.8834], ["Sb", "1b", 0.5, 0.5, 0], ["Sb", "2g", 0, 0.5, 0.6352]], "relaxed_in": "r²SCAN", "starting_structure": "a calculated one from the Alexandria database"}, "ground_state": {"method": "r²SCAN", "program": "our DFT code", "energy_above_hull_meV_per_atom": 73, "magnetic_order": "antiferromagnetic", "kind_of_order_is_decided_in_this_method": false}, "notes_on_the_results": {"notes": ["Part of La 5d lies far down, among the s bands, which pull its lower mark down to −7.0 eV, so that isn't given as a value.", "Within 1.5 eV of the Fermi level the density of states, per eV and atom and averaged over about 0.1 eV, is highest (1.17) at −0.90 eV. It stays above half of that from −2.08 to −0.03 eV, which reaches beyond those 1.5 eV. Within 1.5 eV of the Fermi level it is lowest (0.34) at +1.40 eV.", "The remaining notes are on the crystal's structure and ground state.", "The magnetic order is undecided, since the lowest states are too close to rank with confidence."]}, "run_times": {"this_property": ["Our DFT code, r²SCAN single point with density of states (20 atoms, 192 k-points, 900-point k-mesh for the density of states, spin-polarised): 3.5 min on 16 vCPUs (AMD EPYC)."]}}